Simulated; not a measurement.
{"series": "The Si adatom on Mo3Si (A15)", "what_changes": "the face", "about": "These values are gathered from the members' own records, and the series may have further members that aren't given here. A pair of members is compared in the methods that have both. The methods disagree on it if two put it in opposite orders, each by more than any stated margin, and it's otherwise too close to tell if one is within that margin. Signs are counted likewise. A percentage is null where the mean size is within the margin. Agreement between methods doesn't show that they're right.", "quantities": [{"quantity": "its migration barrier in the easiest direction, in eV", "methods_and_checks": ["Plane-wave DFT, on the structures of each member's meta-GGA, which began from a learned potential's search. PBEsol and RPBE are single points. A migration barrier is the highest saddle of the lowest route found on which the defect advances without end, over the lowest form that has the same atoms, which needn't lie on that route. The faces are bare and relaxed, and are ideal cuts unless a note says otherwise. A plane's energy here is the mean of an ideal cut's two sides, so a single face of another plane can be lower. This method missed its lab check. The main method differed from 11 measured barriers of a metal's own adatom, on faces of Al, Cu, Ir, Rh and W, by 22% on average (9 too high), and gave no value for 1 more. Our limit for passing is 20%. Vacancies, formation energies and compounds' faces are unchecked."], "members": [{"member": "(100)", "note": "Its cell has 128 sites.", "r²SCAN": 0.58, "PBEsol": 0.69, "RPBE": 0.52}, {"member": "(110)"}, {"member": "(111)"}, {"member": "(210)"}, {"member": "(211)", "note": "Its cell has 80 sites. In r²SCAN the Si adatom on (211) forms for under 0.15 eV, so in equilibrium this face wouldn't stay as it was cut.", "r²SCAN": 1.08, "PBEsol": 1.02, "RPBE": 0.98}]}, {"quantity": "its activation energy in the easiest direction, with its effective formation from the bulk at the exact composition, in eV", "methods_and_checks": ["Plane-wave DFT, on the structures of each member's meta-GGA, which began from a learned potential's search. PBEsol and RPBE are single points. A migration barrier is the highest saddle of the lowest route found on which the defect advances without end, over the lowest form that has the same atoms, which needn't lie on that route. The faces are bare and relaxed, and are ideal cuts unless a note says otherwise. A plane's energy here is the mean of an ideal cut's two sides, so a single face of another plane can be lower. This method missed its lab check. The main method differed from 11 measured barriers of a metal's own adatom, on faces of Al, Cu, Ir, Rh and W, by 22% on average (9 too high), and gave no value for 1 more. Our limit for passing is 20%. Vacancies, formation energies and compounds' faces are unchecked."], "members": [{"member": "(100)", "note": "Its cell has 128 sites.", "r²SCAN": 1.34, "PBEsol": 1.44, "RPBE": 1.18}, {"member": "(110)"}]}]}